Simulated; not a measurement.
{"formula": "CaRhPtSi2", "space_group": "I-4m2", "property": "orbital make-up of the electronic states", "method": {"name": "r²SCAN, with Löwdin's projections of the states", "program": "our DFT code", "known_error": "In our tests on 61 crystals, our DFT code and VASP agreed within 0.05 eV on a centre and 1 point on a share nine times in ten, but another choice of orbitals often changes a share by 10 to 60% of itself, and typically moves a centre by 0.1 eV, or by 0.3 for an early metal's d and 0.7 for a metal's p."}, "notes": ["Our DFT code projects the states on free atoms' orbitals, made orthogonal by Löwdin's method, and our own script averages over energy, so counts and shares are approximate.", "A shell's centre is the mean energy of the middle 80% of its filled states, over all its element's atoms, and its marks are the means around their 10% and 90% points. Its count includes its share of the bonds, so a formally empty shell has one too.", "Energies are from the Fermi level, and states are counted down to −12 eV, or −17 for Si 3p. A shell may have gaps between its marks, so its centre is a mean and needn't be a level. Weight in a distant band can pull a mark far out, and the centre too.", "Densities of states are of both spins, and are converged to about 5%, except beside narrow peaks and in dips. Those at the Fermi level are averaged over about 0.1 eV, so beside a steep edge they take in its tail.", "The rest of the states lies in shells that aren't named, such as most elements' outer s, or in no orbital, as between the atoms. Most metals' empty p shells aren't projected on, so their neighbours' counts and shares take in part of that weight.", "The empty d shell of Ca is projected on for the shares, and not for the counts.", "The d shell of Ca is wide enough to take in part of the neighbours' states, so its weight at the Fermi level can be too high.", "These states are calculated without spin–orbit coupling, which would split Pt 5d."], "values": {"filled_shells": {"Rh 4d": {"electrons_per_atom": 8.5, "centre_eV": -3.37, "lower_mark_eV": -5.9, "upper_mark_eV": -1.6}, "Pt 5d": {"electrons_per_atom": 9.0, "centre_eV": -4.72, "lower_mark_eV": -6.7, "upper_mark_eV": -2.5}, "Si 3p": {"electrons_per_atom": 3.1, "centre_eV": -4.15, "lower_mark_eV": -7.2, "upper_mark_eV": -0.9}}, "states_at_the_fermi_level_per_eV_per_atom": 0.47, "mean_states_per_eV_per_atom_in_ranges_from_the_fermi_level": {"−1.5 to 0 eV": 0.38, "−0.3 to 0 eV": 0.4, "0 to 0.3 eV": 0.45, "0 to 1.5 eV": 0.45}, "shares_at_the_fermi_level_percent": {"Si 3p": 31, "Rh 4d": 29, "Pt 5d": 17, "Ca 3d": 13, "the rest": 11}, "states_at_the_fermi_level_per_eV_per_atom_of_its_element": {"Ca 3d": 0.3, "Rh 4d": 0.68, "Pt 5d": 0.39, "Si 3p": 0.36}}, "structure": {"cell": {"a": 4.075, "c": 10.122}, "sites": [["Ca", "2a", 0, 0, 0], ["Rh", "2c", 0, 0.5, 0.25], ["Pt", "2d", 0, 0.5, 0.75], ["Si", "4e", 0, 0, 0.3787]], "relaxed_in": "r²SCAN", "starting_structure": "a calculated one from the Alexandria database"}, "ground_state": {"method": "r²SCAN", "program": "our DFT code", "energy_above_hull_meV_per_atom": 28, "magnetic_order": "none"}, "notes_on_the_results": {"notes": ["Within 1.5 eV of the Fermi level the density of states, per eV and atom and averaged over about 0.1 eV, is highest (0.63) at +0.70 eV. It stays above half of that from −0.38 to +1.08 eV. Within 1.5 eV of the Fermi level it is lowest (0.28) at −0.60 eV."]}, "run_times": {"this_property": ["Our DFT code, r²SCAN single point with density of states, 2 runs (5 atoms, 9×9×9 k-mesh, 17×17×17 k-mesh for the density of states): 44 to 45 s each on 4 vCPUs (AMD EPYC).", "Of these, the runs added for the analysis of the shells (methods run: r²SCAN) used 3.0 vCPU-minutes.", "Of these, the runs added for the analysis of the Fermi level (methods run: r²SCAN) used 2.9 vCPU-minutes.", "A calculation may also rest on runs that weren't added for it."]}}